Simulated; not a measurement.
{"formula": "MnSb3", "space_group": "Im-3", "property": "altermagnetism and spin splitting", "method": {"name": "r²SCAN+rVV10", "program": "dft", "known_error": "Its classing of a given order agreed with a second analysis for all 137 antiferromagnets in our tests, so it is as sure as the calculated order and structure."}, "notes": ["The values leave out spin–orbit coupling.", "The remaining notes are on the crystal's structure and ground state.", "r²SCAN+rVV10 can give a metal moments that are too large, or that the real one lacks, and can choose the wrong order."], "caution": "The crystal's structure or ground state is in some doubt; see the notes after the results.", "structure": {"cell": {"a": 9.547}, "sites": [["Mn", "8c", 0.25, 0.25, 0.25], ["Sb", "24g", 0, 0.15, 0.345]], "relaxed_in": "r²SCAN+rVV10", "starting_structure": "a calculated one, made by putting other elements into a structure from the Materials Project or the Crystallography Open Database and relaxing it with the learned potential PET-OMat"}, "values": {"is_altermagnet": false, "largest_spin_moment_within_a_sphere_μB": 3.68, "best_other_order_less_best_altermagnet_meV_per_magnetic_atom": -25}, "ground_state": {"method": "r²SCAN+rVV10", "program": "dft", "energy_above_hull_meV_per_atom": 65, "magnetic_order": "antiferromagnetic"}, "notes_on_the_results": {"notes": ["In the calculated order, spins are opposed in 1/3 of the Mn–Mn pairs at 4.77 Å and in 2/3 at 6.75 Å. The real crystal's pattern can be another.", "It isn't an altermagnet, since a translation takes one spin's atoms to the other's, which makes the two spins' bands the same at every k-point. Of the orders that were searched, the best altermagnet lies 25 meV per Mn higher. That compares the best order of each sort on the structure and k-points of the search's rougher runs, and so leaves out what each gains by relaxing.", "The remaining notes are on the crystal's structure and ground state.", "In its magnetic order, a distortion strains the crystal by up to 0.5% and shifts atoms by up to 0.01 Å, which is averaged out in the structure that is given."]}}